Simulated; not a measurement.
{"formula": "K3Cu3Th2S7", "space_group": "Cmcm", "property": "relaxed structure and ground state", "method": {"name": "LDA", "program": "dft", "in_general": "The crystal is relaxed with density functional theory in a plane-wave PAW code, using LDA, the local density approximation, with spin. DFT starts from a learned potential's guess (PET-MAD or PET-OMat) where that lies near the starting structure, and from the starting structure too where the guess goes far. A few collinear magnetic orders are tried wherever a moment survives, and the relaxation keeps the starting symmetry unless such an order lowers it. All this is at 0 K, for perfectly ordered crystals, without zero-point energy, spin–orbit coupling, a Hubbard U or long-range dispersion forces.", "caveats": ["Its PAW files were made for PBE, and in tests two programs' LDA formation energies typically differed by 0.01 eV per atom, and by 0.02 in oxides.", "Its structure was published in Pbcn, which lies within 0.1 Å of Cmcm, the group used here."]}, "notes": ["Thorium has no stable isotope, so this crystal is radioactive."], "structure": {"cell": {"a": 3.961, "b": 13.663, "c": 24.161}, "sites": [["K", "4c", 0, 0.0703, 0.25], ["K", "8f", 0, 0.455, 0.561], ["Cu", "4c", 0, 0.3414, 0.25], ["Cu", "8f", 0, 0.2636, 0.0376], ["Th", "8f", 0, 0.189, 0.6417], ["S", "4c", 0, 0.7482, 0.25], ["S", "8f", 0, 0.141, 0.5308], ["S", "8f", 0, 0.179, 0.1195], ["S", "8f", 0, 0.4396, 0.1739]], "relaxed_in": "LDA", "starting_structure": "a calculated one from the Materials Project", "before_relaxation": {"space_group": "Cmcm", "cell": {"a": 4.068, "b": 14.262, "c": 24.76}, "sites": [["K", "4c", 0, 0.0692, 0.25], ["K", "8f", 0, 0.4539, 0.5622], ["Cu", "4c", 0, 0.3406, 0.25], ["Cu", "8f", 0, 0.2633, 0.0376], ["Th", "8f", 0, 0.1908, 0.6419], ["S", "4c", 0, 0.7488, 0.25], ["S", "8f", 0, 0.1426, 0.5326], ["S", "8f", 0, 0.1825, 0.12], ["S", "8f", 0, 0.4334, 0.1726]]}}, "values": {"volume_Å3_per_atom": 21.79, "density_g_per_cm3": 5.06, "formation_energy_eV_per_atom": -1.385, "band_gap_eV": 1.23, "least_direct_gap_eV": 1.23, "magnetic_order": "none"}, "measured": ["Measured at an unlisted temperature, in space group Pbcn: a = 4.051 Å, b = 14.023 Å and c = 24.633 Å (Selby et al., Inorganic Chemistry, 2005; COD 4309517). The relaxed volume is 6.6% smaller. The relaxed crystal is more symmetric than the measured one: its cell's shape differs by strains of up to 0.3%, and its atoms are displaced by up to 0.09 Å. The measured crystal has twice as many atoms in its primitive cell."], "notes_on_the_results": {"notes": ["Relaxed K₃Cu₃Th₂S₇: space group Cmcm, 30 atoms in the primitive cell, 21.79 Å³ per atom, 5.06 g/cm³", "Neighbours: K1 has 8 S (2 at 3.14, 4 at 3.24 and 2 at 3.48 Å). K2 has 7 S at 3.05 to 3.30 Å and 1 K at 3.19 Å. Cu1 has 4 S (2 at 2.28 and 2 at 2.35 Å) and 4 Th at 3.31 Å [CuS₄ tetrahedron, angles 108 to 115°]. Cu2 has 4 S (1 at 2.29, 1 at 2.35 and 2 at 2.38 Å), 2 Cu at 2.71 Å and 2 Th at 3.26 Å [CuS₄ tetrahedron, angles 104 to 113°]. Th has 6 S (2 at 2.73, 1 at 2.75 and 3 at 2.76 Å) and 4 Cu (2 at 3.26 and 2 at 3.31 Å) [ThS₆ octahedron, angles 86 to 97°]. S1 has 2 Cu at 2.35 Å (115° apart), 2 Th at 2.75 Å and 2 K at 3.14 Å. S2 has 3 Cu (1 at 2.35 and 2 at 2.38 Å), 1 Th at 2.76 Å and 4 K (2 at 3.25 and 2 at 3.30 Å). S3 has 1 Cu at 2.29 Å, 2 Th at 2.73 Å and 3 K (2 at 3.05 and 1 at 3.48 Å). S4 has 1 Cu at 2.28 Å, 2 Th at 2.76 Å and 3 K (1 at 3.08 and 2 at 3.24 Å). The shortest K–Cu distance is 3.54 Å and Th–Th 3.96 Å.", "Formation energy: −1.385 eV per atom, from bcc K (space group Im-3m), fcc Cu (space group Fm-3m), fcc Th (space group Fm-3m) and orthorhombic S₈ (space group Fddd).", "Magnetism: no moments survive from a start with parallel spins.", "Band gap (LDA): 1.23 eV, direct, at the zone-boundary point k = (0, 1, 0). Here k is in the reciprocal axes of the conventional cell."]}, "run_times": {"this_calculation": ["The learned potential PET-MAD, first guess at the structure, which DFT may not use (30 atoms): 20 s on 4 vCPUs (AMD EPYC).", "LDA single point (30 atoms, 20 k-points, spin-polarised): 27 s on 4 vCPUs (AMD EPYC).", "LDA single point (30 atoms, 96 k-points): 10 s on 16 vCPUs (AMD EPYC).", "LDA relaxation (30 atoms, 20 k-points, 6 steps): 9 s on 16 vCPUs (AMD EPYC).", "LDA single point with band energies, 2 runs (30 atoms, 20 k-points): 12 s (bands at 20 k-points) and 66 s (bands at 54 k-points) on 16 vCPUs (AMD EPYC).", "Together these used 29 vCPU-minutes."]}}